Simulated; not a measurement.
{"material": "amorphous Al₀.₇B₀.₃O₁.₅ on GaN", "family": "amorphous insulators on GaN and silicon carbide", "design": {"channel": "GaN", "host": "Al", "guest": "B", "share": 0.3, "nitrogen": 0}, "what": "one periodic stack of amorphous Al₀.₇B₀.₃O₁.₅ and GaN(0001), with two interfaces", "formula": "Al38Ga120B16H18N120O90", "method": "Quenched from the melt with the learned potential PET-MAD, and partly relaxed in r²SCAN with the channel's inner planes held. The barriers use this stack's line-up, HSE06 edges for the channel, and dielectric-dependent PBE0 edges for the vibrating glass. The channel is two mirrored halves, whose backs are capped with hydrogen and face each other across a gap.", "check_against_measurements": {"summary": "Barriers for holes were compared with 18 photoemission values from three groups, mostly of simple oxides on GaN. A change of insulator within one group's values was 0.63 eV off, against 1.03 eV for predicting no change, but among the metal oxides alone it was hardly better than predicting no change. Barriers for electrons failed the same check (1.6 eV off, no better than no change), and oxynitrides, the interface's own dipole and the other properties are unchecked.", "properties": {"barrier for holes": {"bar": "missed, with an error in a change of 0.63 eV, where 0.5 was allowed and predicting no change gives 1.03", "least_change_taken_as_resolved": "0.65 eV"}}, "failed": {"barrier for electrons": "an error in a change of 1.63 eV, against a bar of 0.50 and 1.60 for predicting no change"}}, "known_limit": "Against 12 measured cases on GaN and SiC, ten of this method's conduction edges were within about 0.8 eV, as often high as low. MgO's was about 3 eV too low, and that of an oxide of Al and Ti 1.5 eV too high. So a change in the barrier for electrons between insulators was no better than predicting none.", "caveats": ["By our own rule, a cell is partly crystallised if its cations' strongest Bragg peak is over half a perfect crystal's. Glassy ones have 0.15 to 0.4 of it, and some lie between.", "The hybrid's gaps of these glasses can miss those of real films by about 2 eV either way. Silica's is 9.9 eV against a measured 8.9 (Afanas'ev and Stesmans, 2000), and MgO's barriers on GaN are 2.3 eV for holes and 0.1 for electrons, against a measured 1.2 and 2.8 (Supardan and colleagues, 2019)."], "against_photoemission": "This very pair wasn't compared. In the check's Al₂O₃ on GaN, the insulator's conduction edge over the channel's valence edge is 0.13 eV above the median of 3 series of measurements (whose values span 0.8 eV), and the barrier for holes is within 0.1 eV of the median of 2 series of measurements (whose values span 0.8 eV). This design may miss by another amount.", "quench_ps": 13.8, "partly_crystallised": false, "strongest_bragg_peak_of_the_cations": 0.218, "barriers_ev": {"electrons": 3.262, "holes": 1.745}, "r2scan_gap_at_one_k_point_ev": 1.875, "largest_force_left_ev_angstrom": 0.066, "structure_from_learned_potential": {"lattice_angstrom": [[9.567, 5.524, 0.0], [-9.567, 5.524, 0.0], [0.0, 0.0, 47.049]], "sites_fractional": [["Ga", 0.0073, 0.4975, 0.5963], ["Ga", 0.1699, 0.8316, 0.5943], ["Ga", 0.006, 0.004, 0.5966], ["Ga", 0.179, 0.3382, 0.5963], ["Ga", 0.337, 0.6736, 0.5952], ["Ga", 0.3419, 0.1703, 0.5963], ["Ga", 0.5041, 0.5037, 0.5952], ["Ga", 0.6733, 0.8335, 0.5957], ["Ga", 0.5061, 0.0014, 0.5931], ["Ga", 0.6633, 0.3312, 0.5962], ["Ga", 0.8396, 0.6729, 0.5982], ["Ga", 0.8374, 0.1663, 0.5974], ["N", 0.167, 0.665, 0.5811], ["N", 0.3358, 0.0006, 0.5824], ["N", 0.1731, 0.1682, 0.583], ["N", 0.3373, 0.5068, 0.5823], ["N", 0.5073, 0.8323, 0.5811], ["N", 0.5011, 0.3372, 0.5814], ["N", 0.6738, 0.6677, 0.583], ["N", 0.8394, 0.0021, 0.5826], ["N", 0.6758, 0.1722, 0.5819], ["N", 0.8376, 0.5018, 0.5857], ["N", 0.0048, 0.8364, 0.5829], ["N", 0.0056, 0.329, 0.5833], ["Ga", 0.1667, 0.6661, 0.5404], ["Ga", 0.3334, 0.0003, 0.5409], ["Ga", 0.1674, 0.1666, 0.5414], ["Ga", 0.3335, 0.5009, 0.541], ["Ga", 0.501, 0.8326, 0.5405], ["Ga", 0.4998, 0.3336, 0.5407], ["Ga", 0.6679, 0.667, 0.5413], ["Ga", 0.8341, 0.0008, 0.5413], ["Ga", 0.6688, 0.1679, 0.5409], ["Ga", 0.834, 0.5005, 0.5423], ["Ga", 0.0002, 0.8338, 0.5413], ["Ga", 0.0004, 0.3319, 0.5415], ["N", 0.0, 0.5, 0.5275], ["N", 0.1667, 0.8333, 0.5275], ["N", 0.0, 0.0, 0.5275], ["N", 0.1667, 0.3333, 0.5275], ["N", 0.3333, 0.6667, 0.5275], ["N", 0.3333, 0.1667, 0.5275], ["N", 0.5, 0.5, 0.5275], ["N", 0.6667, 0.8333, 0.5275], ["N", 0.5, 0.0, 0.5275], ["N", 0.6667, 0.3333, 0.5275], ["N", 0.8333, 0.6667, 0.5275], ["N", 0.8333, 0.1667, 0.5275], ["Ga", 0.0, 0.5, 0.4859], ["Ga", 0.1667, 0.8333, 0.4859], ["Ga", 0.0, 0.0, 0.4859], ["Ga", 0.1667, 0.3333, 0.4859], ["Ga", 0.3333, 0.6667, 0.4859], ["Ga", 0.3333, 0.1667, 0.4859], ["Ga", 0.5, 0.5, 0.4859], ["Ga", 0.6667, 0.8333, 0.4859], ["Ga", 0.5, 0.0, 0.4859], ["Ga", 0.6667, 0.3333, 0.4859], ["Ga", 0.8333, 0.6667, 0.4859], ["Ga", 0.8333, 0.1667, 0.4859], ["N", 0.1667, 0.6667, 0.4723], ["N", 0.3333, 1.0, 0.4723], ["N", 0.1667, 0.1667, 0.4723], ["N", 0.3333, 0.5, 0.4723], ["N", 0.5, 0.8333, 0.4723], ["N", 0.5, 0.3333, 0.4723], ["N", 0.6667, 0.6667, 0.4723], ["N", 0.8333, 1.0, 0.4723], ["N", 0.6667, 0.1667, 0.4723], ["N", 0.8333, 0.5, 0.4723], ["N", 0.0, 0.8333, 0.4723], ["N", 1.0, 0.3333, 0.4723], ["Ga", 0.1667, 0.6667, 0.4307], ["Ga", 0.3333, 1.0, 0.4307], ["Ga", 0.1667, 0.1667, 0.4307], ["Ga", 0.3333, 0.5, 0.4307], ["Ga", 0.5, 0.8333, 0.4307], ["Ga", 0.5, 0.3333, 0.4307], ["Ga", 0.6667, 0.6667, 0.4307], ["Ga", 0.8333, 1.0, 0.4307], ["Ga", 0.6667, 0.1667, 0.4307], ["Ga", 0.8333, 0.5, 0.4307], ["Ga", 0.0, 0.8333, 0.4307], ["Ga", 1.0, 0.3333, 0.4307], ["N", 0.0, 0.5, 0.4171], ["N", 0.1667, 0.8333, 0.4171], ["N", 0.0, 0.0, 0.4171], ["N", 0.1667, 0.3333, 0.4171], ["N", 0.3333, 0.6667, 0.4171], ["N", 0.3333, 0.1667, 0.4171], ["N", 0.5, 0.5, 0.4171], ["N", 0.6667, 0.8333, 0.4171], ["N", 0.5, 0.0, 0.4171], ["N", 0.6667, 0.3333, 0.4171], ["N", 0.8333, 0.6667, 0.4171], ["N", 0.8333, 0.1667, 0.4171], ["Ga", 0.0, 0.5, 0.3755], ["Ga", 0.1667, 0.8333, 0.3755], ["Ga", 0.0, 0.0, 0.3755], ["Ga", 0.1667, 0.3333, 0.3755], ["Ga", 0.3333, 0.6667, 0.3755], ["Ga", 0.3333, 0.1667, 0.3755], ["Ga", 0.5, 0.5, 0.3755], ["Ga", 0.6667, 0.8333, 0.3755], ["Ga", 0.5, 0.0, 0.3755], ["Ga", 0.6667, 0.3333, 0.3755], ["Ga", 0.8333, 0.6667, 0.3755], ["Ga", 0.8333, 0.1667, 0.3755], ["N", 0.1667, 0.6667, 0.3619], ["N", 0.3333, 1.0, 0.3619], ["N", 0.1667, 0.1667, 0.3619], ["N", 0.3333, 0.5, 0.3619], ["N", 0.5, 0.8333, 0.3619], ["N", 0.5, 0.3333, 0.3619], ["N", 0.6667, 0.6667, 0.3619], ["N", 0.8333, 1.0, 0.3619], ["N", 0.6667, 0.1667, 0.3619], ["N", 0.8333, 0.5, 0.3619], ["N", 0.0, 0.8333, 0.3619], ["N", 1.0, 0.3333, 0.3619], ["H", 0.3333, 1.0, 0.3403], ["H", 0.1667, 0.1667, 0.3403], ["H", 0.3333, 0.5, 0.3403], ["H", 0.5, 0.8333, 0.3403], ["H", 0.6667, 0.6667, 0.3403], ["H", 0.6667, 0.1667, 0.3403], ["H", 0.8333, 0.5, 0.3403], ["H", 0.0, 0.8333, 0.3403], ["H", 1.0, 0.3333, 0.3403], ["Ga", 0.0006, 0.4987, 0.002], ["Ga", 0.1683, 0.8375, 0.0019], ["Ga", 0.9985, 0.9998, 0.9992], ["Ga", 0.1713, 0.3394, 0.0006], ["Ga", 0.3385, 0.6692, 0.0], ["Ga", 0.3389, 0.167, 0.0009], ["Ga", 0.498, 0.4983, 0.9994], ["Ga", 0.6723, 0.8379, 0.0014], ["Ga", 0.5007, 0.9951, 0.0007], ["Ga", 0.6694, 0.339, 0.9998], ["Ga", 0.8405, 0.6716, 0.9994], ["Ga", 0.8375, 0.1659, 0.0006], ["N", 0.1692, 0.6683, 0.0126], ["N", 0.3373, 0.0011, 0.0149], ["N", 0.1696, 0.168, 0.0118], ["N", 0.3373, 0.5031, 0.0145], ["N", 0.5034, 0.833, 0.0151], ["N", 0.5027, 0.3356, 0.014], ["N", 0.6691, 0.6658, 0.0115], ["N", 0.8372, 0.0025, 0.0151], ["N", 0.6683, 0.1687, 0.0115], ["N", 0.8352, 0.5034, 0.014], ["N", 0.0011, 0.8352, 0.0146], ["N", 0.0015, 0.333, 0.0148], ["Ga", 0.1676, 0.667, 0.055], ["Ga", 0.3341, 0.0004, 0.0558], ["Ga", 0.1667, 0.1665, 0.0545], ["Ga", 0.3341, 0.5005, 0.0554], ["Ga", 0.5003, 0.8331, 0.0557], ["Ga", 0.5004, 0.3339, 0.0553], ["Ga", 0.667, 0.6662, 0.0545], ["Ga", 0.8342, 0.0005, 0.0558], ["Ga", 0.667, 0.167, 0.0546], ["Ga", 0.8333, 0.5007, 0.0554], ["Ga", 0.9997, 0.8336, 0.0555], ["Ga", 0.0002, 0.3328, 0.0557], ["N", 0.0, 0.5, 0.0688], ["N", 0.1667, 0.8333, 0.0688], ["N", 0.0, 0.0, 0.0688], ["N", 0.1667, 0.3333, 0.0688], ["N", 0.3333, 0.6667, 0.0688], ["N", 0.3333, 0.1667, 0.0688], ["N", 0.5, 0.5, 0.0688], ["N", 0.6667, 0.8333, 0.0688], ["N", 0.5, 0.0, 0.0688], ["N", 0.6667, 0.3333, 0.0688], ["N", 0.8333, 0.6667, 0.0688], ["N", 0.8333, 0.1667, 0.0688], ["Ga", 0.0, 0.5, 0.1104], ["Ga", 0.1667, 0.8333, 0.1104], ["Ga", 0.0, 0.0, 0.1104], ["Ga", 0.1667, 0.3333, 0.1104], ["Ga", 0.3333, 0.6667, 0.1104], ["Ga", 0.3333, 0.1667, 0.1104], ["Ga", 0.5, 0.5, 0.1104], ["Ga", 0.6667, 0.8333, 0.1104], ["Ga", 0.5, 0.0, 0.1104], ["Ga", 0.6667, 0.3333, 0.1104], ["Ga", 0.8333, 0.6667, 0.1104], ["Ga", 0.8333, 0.1667, 0.1104], ["N", 0.1667, 0.6667, 0.124], ["N", 0.3333, 1.0, 0.124], ["N", 0.1667, 0.1667, 0.124], ["N", 0.3333, 0.5, 0.124], ["N", 0.5, 0.8333, 0.124], ["N", 0.5, 0.3333, 0.124], ["N", 0.6667, 0.6667, 0.124], ["N", 0.8333, 1.0, 0.124], ["N", 0.6667, 0.1667, 0.124], ["N", 0.8333, 0.5, 0.124], ["N", 0.0, 0.8333, 0.124], ["N", 1.0, 0.3333, 0.124], ["Ga", 0.1667, 0.6667, 0.1656], ["Ga", 0.3333, 1.0, 0.1656], ["Ga", 0.1667, 0.1667, 0.1656], ["Ga", 0.3333, 0.5, 0.1656], ["Ga", 0.5, 0.8333, 0.1656], ["Ga", 0.5, 0.3333, 0.1656], ["Ga", 0.6667, 0.6667, 0.1656], ["Ga", 0.8333, 1.0, 0.1656], ["Ga", 0.6667, 0.1667, 0.1656], ["Ga", 0.8333, 0.5, 0.1656], ["Ga", 0.0, 0.8333, 0.1656], ["Ga", 1.0, 0.3333, 0.1656], ["N", 0.0, 0.5, 0.1792], ["N", 0.1667, 0.8333, 0.1792], ["N", 0.0, 0.0, 0.1792], ["N", 0.1667, 0.3333, 0.1792], ["N", 0.3333, 0.6667, 0.1792], ["N", 0.3333, 0.1667, 0.1792], ["N", 0.5, 0.5, 0.1792], ["N", 0.6667, 0.8333, 0.1792], ["N", 0.5, 0.0, 0.1792], ["N", 0.6667, 0.3333, 0.1792], ["N", 0.8333, 0.6667, 0.1792], ["N", 0.8333, 0.1667, 0.1792], ["Ga", 0.0, 0.5, 0.2208], ["Ga", 0.1667, 0.8333, 0.2208], ["Ga", 0.0, 0.0, 0.2208], ["Ga", 0.1667, 0.3333, 0.2208], ["Ga", 0.3333, 0.6667, 0.2208], ["Ga", 0.3333, 0.1667, 0.2208], ["Ga", 0.5, 0.5, 0.2208], ["Ga", 0.6667, 0.8333, 0.2208], ["Ga", 0.5, 0.0, 0.2208], ["Ga", 0.6667, 0.3333, 0.2208], ["Ga", 0.8333, 0.6667, 0.2208], ["Ga", 0.8333, 0.1667, 0.2208], ["N", 0.1667, 0.6667, 0.2344], ["N", 0.3333, 1.0, 0.2344], ["N", 0.1667, 0.1667, 0.2344], ["N", 0.3333, 0.5, 0.2344], ["N", 0.5, 0.8333, 0.2344], ["N", 0.5, 0.3333, 0.2344], ["N", 0.6667, 0.6667, 0.2344], ["N", 0.8333, 1.0, 0.2344], ["N", 0.6667, 0.1667, 0.2344], ["N", 0.8333, 0.5, 0.2344], ["N", 0.0, 0.8333, 0.2344], ["N", 1.0, 0.3333, 0.2344], ["H", 0.3333, 1.0, 0.2561], ["H", 0.1667, 0.1667, 0.2561], ["H", 0.3333, 0.5, 0.2561], ["H", 0.5, 0.8333, 0.2561], ["H", 0.6667, 0.6667, 0.2561], ["H", 0.6667, 0.1667, 0.2561], ["H", 0.8333, 0.5, 0.2561], ["H", 0.0, 0.8333, 0.2561], ["H", 1.0, 0.3333, 0.2561], ["Al", 0.0145, 0.8525, 0.9455], ["O", 0.0539, 0.2371, 0.8683], ["O", 0.9719, 0.6878, 0.8563], ["O", 0.4256, 0.0751, 0.766], ["B", 0.0468, 0.8943, 0.7848], ["Al", 0.0076, 0.7298, 0.6578], ["O", 0.9034, 0.0336, 0.9109], ["O", 0.4593, 0.6449, 0.7639], ["Al", 0.8486, 0.2623, 0.8448], ["O", 0.9782, 0.3453, 0.9127], ["Al", 0.5014, 0.3317, 0.9452], ["O", 0.2551, 0.5797, 0.8097], ["Al", 0.8449, 0.5081, 0.9467], ["O", 0.2683, 0.447, 0.9113], ["O", 0.3654, 0.4671, 0.6757], ["O", 0.089, 0.8643, 0.8122], ["O", 0.4651, 0.3491, 0.8493], ["O", 0.4614, 0.7094, 0.7055], ["O", 0.6426, 0.1865, 0.7251], ["O", 0.961, 0.9605, 0.9615], ["Al", 0.6438, 0.1709, 0.6899], ["B", 0.1987, 0.9261, 0.8981], ["Al", 0.0836, 0.4521, 0.7978], ["Al", 0.1316, 0.402, 0.889], ["B", 0.0479, 0.5098, 0.6589], ["O", 0.507, 0.1817, 0.6745], ["O", 0.5812, 0.9565, 0.7711], ["O", 0.0691, 0.8654, 0.9101], ["O", 0.3906, 0.1655, 0.9625], ["O", 0.9664, 0.7822, 0.7683], ["O", 0.4544, 0.4524, 0.9604], ["O", 0.4569, 0.9452, 0.9626], ["O", 0.7281, 0.2958, 0.829], ["O", 0.1051, 0.0303, 0.7772], ["O", 0.9637, 0.5616, 0.6679], ["Al", 0.191, 0.3893, 0.6933], ["O", 0.971, 0.5494, 0.7314], ["O", 0.2089, 0.7907, 0.7696], ["Al", 0.4402, 0.5003, 0.8569], ["O", 0.3734, 0.674, 0.9616], ["B", 0.1229, 0.3617, 0.7426], ["O", 0.3569, 0.1436, 0.809], ["O", 0.705, 0.859, 0.6352], ["O", 0.7212, 0.2437, 0.9065], ["O", 0.7112, 0.7533, 0.6862], ["O", 0.0562, 0.4712, 0.6325], ["Al", 0.2249, 0.1825, 0.7942], ["O", 0.5177, 0.9907, 0.6303], ["O", 0.7024, 0.8892, 0.7267], ["B", 0.2724, 0.7734, 0.6463], ["O", 0.2536, 0.4002, 0.73], ["Al", 0.6371, 0.074, 0.8892], ["O", 0.6389, 0.8011, 0.882], ["O", 0.0873, 0.2368, 0.6733], ["O", 0.8744, 0.1706, 0.9617], ["O", 0.3316, 0.7075, 0.6332], ["O", 0.7332, 0.2465, 0.7812], ["Al", 0.4364, 0.6435, 0.8013], ["O", 0.8854, 0.3878, 0.8712], ["O", 0.8189, 0.136, 0.6378], ["B", 0.3726, 0.4442, 0.6468], ["O", 0.2938, 0.8125, 0.6736], ["Al", 0.5106, 0.2707, 0.8764], ["O", 0.4835, 0.2997, 0.9102], ["O", 0.7776, 0.1012, 0.8636], ["O", 0.1725, 0.8841, 0.9637], ["B", 0.1382, 0.9565, 0.6965], ["O", 0.6338, 0.9792, 0.9211], ["Al", 0.3537, 0.5215, 0.942], ["Al", 0.802, 0.0128, 0.9395], ["Al", 0.6153, 0.1281, 0.7579], ["O", 0.0251, 0.5749, 0.7933], ["O", 0.0269, 0.3272, 0.7218], ["Al", 0.3016, 0.9232, 0.7441], ["O", 0.1677, 0.2329, 0.823], ["O", 0.0201, 0.0181, 0.6364], ["O", 0.4929, 0.542, 0.8192], ["Al", 0.5223, 0.8325, 0.944], ["B", 0.4149, 0.0791, 0.7953], ["O", 0.3678, 0.3462, 0.7791], ["Al", 0.8576, 0.8662, 0.6565], ["B", 0.5263, 0.9255, 0.7981], ["O", 0.2546, 0.3344, 0.6334], ["O", 0.5355, 0.5096, 0.7234], ["O", 0.6019, 0.9907, 0.681], ["O", 0.8701, 0.7259, 0.637], ["B", 0.1272, 0.299, 0.8418], ["O", 0.3515, 0.1685, 0.6365], ["O", 0.1846, 0.9187, 0.7197], ["O", 0.3192, 0.9675, 0.9128], ["B", 0.5268, 0.7966, 0.8691], ["Al", 0.3413, 0.9953, 0.9488], ["Al", 0.9781, 0.5704, 0.8777], ["O", 0.2461, 0.4349, 0.8537], ["O", 0.4954, 0.5236, 0.634], ["Al", 0.488, 0.3792, 0.8106], ["Al", 0.907, 0.1705, 0.6718], ["Al", 0.4384, 0.8481, 0.6932], ["O", 0.6736, 0.3921, 0.9607], ["O", 0.6783, 0.8772, 0.9637], ["Al", 0.0167, 0.6594, 0.7596], ["O", 0.8887, 0.6775, 0.9593], ["O", 0.4663, 0.0043, 0.8112], ["Al", 0.0365, 0.863, 0.8501], ["Al", 0.5343, 0.6063, 0.6953], ["O", 0.1724, 0.3884, 0.9631], ["O", 0.115, 0.4922, 0.6822], ["O", 0.1067, 0.3656, 0.7702], ["O", 0.6085, 0.301, 0.6328], ["B", 0.5751, 0.6761, 0.8982], ["O", 0.8477, 0.9905, 0.6838], ["B", 0.6998, 0.3119, 0.8019], ["O", 0.5163, 0.6821, 0.9236], ["O", 0.2142, 0.9436, 0.8684], ["Al", 0.1559, 0.7463, 0.8065], ["O", 0.2632, 0.7811, 0.8368], ["O", 0.0153, 0.3366, 0.8267], ["O", 0.2016, 0.086, 0.6859], ["O", 0.159, 0.7879, 0.6341], ["O", 0.428, 0.6698, 0.8584], ["O", 0.9516, 0.9527, 0.8543], ["O", 0.5547, 0.5577, 0.8863], ["Al", 0.913, 0.057, 0.8749], ["Al", 0.4166, 0.4687, 0.75], ["O", 0.1398, 0.5695, 0.877], ["Al", 0.6519, 0.9812, 0.6456], ["O", 0.5173, 0.818, 0.812], ["Al", 0.0058, 0.3371, 0.9488], ["Al", 0.3794, 0.9507, 0.854], ["Al", 0.5303, 0.8051, 0.7415], ["O", 0.5092, 0.1176, 0.8683], ["B", 0.7499, 0.8784, 0.7015], ["Al", 0.2557, 0.6165, 0.8479], ["B", 0.8524, 0.3516, 0.9008], ["Al", 0.178, 0.1544, 0.6545], ["O", 0.6291, 0.3803, 0.7956], ["O", 0.9589, 0.4593, 0.9635], ["O", 0.0136, 0.8525, 0.6817], ["O", 0.4979, 0.902, 0.8707], ["O", 0.8356, 0.2747, 0.6851], ["O", 0.423, 0.883, 0.7291], ["Al", 0.9558, 0.4297, 0.7067], ["O", 0.8803, 0.5033, 0.9109], ["B", 0.4915, 0.2151, 0.6481]]}, "structure_after_r2scan": {"lattice_angstrom": [[9.567, 5.524, 0.0], [-9.567, 5.524, 0.0], [0.0, 0.0, 47.049]], "sites_fractional": [["Ga", 0.0027, 0.4959, 0.5969], ["Ga", 0.1641, 0.8293, 0.594], ["Ga", 0.0003, 0.0016, 0.5965], ["Ga", 0.1735, 0.3355, 0.5959], ["Ga", 0.3321, 0.6722, 0.5953], ["Ga", 0.336, 0.1677, 0.5963], ["Ga", 0.4985, 0.5013, 0.5956], ["Ga", 0.6676, 0.8318, 0.5958], ["Ga", 0.5005, 0.9995, 0.5932], ["Ga", 0.6577, 0.3284, 0.5968], ["Ga", 0.8339, 0.6709, 0.5978], ["Ga", 0.8319, 0.1637, 0.5978], ["N", 0.1621, 0.6628, 0.5811], ["N", 0.3306, 0.9987, 0.5822], ["N", 0.1681, 0.1659, 0.5828], ["N", 0.3326, 0.5049, 0.5824], ["N", 0.5026, 0.8309, 0.5812], ["N", 0.4962, 0.3353, 0.5815], ["N", 0.6679, 0.6657, 0.5831], ["N", 0.8342, 0.0002, 0.5826], ["N", 0.6714, 0.1703, 0.5821], ["N", 0.8326, 0.4995, 0.5859], ["N", 0.9997, 0.8346, 0.5826], ["N", 0.0008, 0.3272, 0.5836], ["Ga", 0.1661, 0.6657, 0.5405], ["Ga", 0.3328, 0.0002, 0.5408], ["Ga", 0.1669, 0.1663, 0.5414], ["Ga", 0.3332, 0.5009, 0.5411], ["Ga", 0.5005, 0.8324, 0.5406], ["Ga", 0.4993, 0.3335, 0.5408], ["Ga", 0.667, 0.6667, 0.5414], ["Ga", 0.8335, 0.0006, 0.5414], ["Ga", 0.6684, 0.1678, 0.5411], ["Ga", 0.8333, 0.5001, 0.5425], ["Ga", 0.9997, 0.8337, 0.5412], ["Ga", 0.9997, 0.3317, 0.5417], ["N", 0.0, 0.5, 0.5275], ["N", 0.1667, 0.8333, 0.5275], ["N", 0.0, 0.0, 0.5275], ["N", 0.1667, 0.3333, 0.5275], ["N", 0.3333, 0.6667, 0.5275], ["N", 0.3333, 0.1667, 0.5275], ["N", 0.5, 0.5, 0.5275], ["N", 0.6667, 0.8333, 0.5275], ["N", 0.5, 0.0, 0.5275], ["N", 0.6667, 0.3333, 0.5275], ["N", 0.8333, 0.6667, 0.5275], ["N", 0.8333, 0.1667, 0.5275], ["Ga", 0.0, 0.5, 0.4859], ["Ga", 0.1667, 0.8333, 0.4859], ["Ga", 0.0, 0.0, 0.4859], ["Ga", 0.1667, 0.3333, 0.4859], ["Ga", 0.3333, 0.6667, 0.4859], ["Ga", 0.3333, 0.1667, 0.4859], ["Ga", 0.5, 0.5, 0.4859], ["Ga", 0.6667, 0.8333, 0.4859], ["Ga", 0.5, 0.0, 0.4859], ["Ga", 0.6667, 0.3333, 0.4859], ["Ga", 0.8333, 0.6667, 0.4859], ["Ga", 0.8333, 0.1667, 0.4859], ["N", 0.1667, 0.6667, 0.4723], ["N", 0.3333, 1.0, 0.4723], ["N", 0.1667, 0.1667, 0.4723], ["N", 0.3333, 0.5, 0.4723], ["N", 0.5, 0.8333, 0.4723], ["N", 0.5, 0.3333, 0.4723], ["N", 0.6667, 0.6667, 0.4723], ["N", 0.8333, 1.0, 0.4723], ["N", 0.6667, 0.1667, 0.4723], ["N", 0.8333, 0.5, 0.4723], ["N", 0.0, 0.8333, 0.4723], ["N", 1.0, 0.3333, 0.4723], ["Ga", 0.1667, 0.6667, 0.4307], ["Ga", 0.3333, 1.0, 0.4307], ["Ga", 0.1667, 0.1667, 0.4307], ["Ga", 0.3333, 0.5, 0.4307], ["Ga", 0.5, 0.8333, 0.4307], ["Ga", 0.5, 0.3333, 0.4307], ["Ga", 0.6667, 0.6667, 0.4307], ["Ga", 0.8333, 1.0, 0.4307], ["Ga", 0.6667, 0.1667, 0.4307], ["Ga", 0.8333, 0.5, 0.4307], ["Ga", 0.0, 0.8333, 0.4307], ["Ga", 1.0, 0.3333, 0.4307], ["N", 0.0, 0.5, 0.4171], ["N", 0.1667, 0.8333, 0.4171], ["N", 0.0, 0.0, 0.4171], ["N", 0.1667, 0.3333, 0.4171], ["N", 0.3333, 0.6667, 0.4171], ["N", 0.3333, 0.1667, 0.4171], ["N", 0.5, 0.5, 0.4171], ["N", 0.6667, 0.8333, 0.4171], ["N", 0.5, 0.0, 0.4171], ["N", 0.6667, 0.3333, 0.4171], ["N", 0.8333, 0.6667, 0.4171], ["N", 0.8333, 0.1667, 0.4171], ["Ga", 0.0, 0.5, 0.3755], ["Ga", 0.1667, 0.8333, 0.3755], ["Ga", 0.0, 0.0, 0.3755], ["Ga", 0.1667, 0.3333, 0.3755], ["Ga", 0.3333, 0.6667, 0.3755], ["Ga", 0.3333, 0.1667, 0.3755], ["Ga", 0.5, 0.5, 0.3755], ["Ga", 0.6667, 0.8333, 0.3755], ["Ga", 0.5, 0.0, 0.3755], ["Ga", 0.6667, 0.3333, 0.3755], ["Ga", 0.8333, 0.6667, 0.3755], ["Ga", 0.8333, 0.1667, 0.3755], ["N", 0.1667, 0.6667, 0.3619], ["N", 0.3333, 1.0, 0.3619], ["N", 0.1667, 0.1667, 0.3619], ["N", 0.3333, 0.5, 0.3619], ["N", 0.5, 0.8333, 0.3619], ["N", 0.5, 0.3333, 0.3619], ["N", 0.6667, 0.6667, 0.3619], ["N", 0.8333, 1.0, 0.3619], ["N", 0.6667, 0.1667, 0.3619], ["N", 0.8333, 0.5, 0.3619], ["N", 0.0, 0.8333, 0.3619], ["N", 1.0, 0.3333, 0.3619], ["H", 0.3333, 1.0, 0.3403], ["H", 0.1667, 0.1667, 0.3403], ["H", 0.3333, 0.5, 0.3403], ["H", 0.5, 0.8333, 0.3403], ["H", 0.6667, 0.6667, 0.3403], ["H", 0.6667, 0.1667, 0.3403], ["H", 0.8333, 0.5, 0.3403], ["H", 0.0, 0.8333, 0.3403], ["H", 1.0, 0.3333, 0.3403], ["Ga", 0.9981, 0.4978, 0.0021], ["Ga", 0.1658, 0.8362, 0.0018], ["Ga", 0.9972, 0.9989, 0.9992], ["Ga", 0.1688, 0.3383, 0.0005], ["Ga", 0.336, 0.6678, 0.0001], ["Ga", 0.3365, 0.1661, 0.0009], ["Ga", 0.4955, 0.4972, 0.9992], ["Ga", 0.6706, 0.8385, 0.0006], ["Ga", 0.497, 0.9935, 0.0006], ["Ga", 0.6666, 0.3379, 1.0], ["Ga", 0.8385, 0.6712, 0.9995], ["Ga", 0.8347, 0.165, 0.0005], ["N", 0.1671, 0.6673, 0.0127], ["N", 0.3346, 0.0003, 0.0149], ["N", 0.1682, 0.1679, 0.012], ["N", 0.3353, 0.5021, 0.0145], ["N", 0.5015, 0.8322, 0.0149], ["N", 0.5004, 0.3349, 0.014], ["N", 0.6669, 0.6659, 0.0113], ["N", 0.8352, 0.002, 0.0149], ["N", 0.6654, 0.1675, 0.0116], ["N", 0.8327, 0.5025, 0.0142], ["N", 0.9994, 0.8341, 0.0149], ["N", 0.9992, 0.3321, 0.0148], ["Ga", 0.1673, 0.667, 0.055], ["Ga", 0.3338, 0.0003, 0.0557], ["Ga", 0.1665, 0.1666, 0.0544], ["Ga", 0.3338, 0.5004, 0.0553], ["Ga", 0.5002, 0.8331, 0.0555], ["Ga", 0.5001, 0.3339, 0.0552], ["Ga", 0.6666, 0.6664, 0.0542], ["Ga", 0.8339, 0.0003, 0.0555], ["Ga", 0.6665, 0.1668, 0.0544], ["Ga", 0.833, 0.5007, 0.0554], ["Ga", 0.9995, 0.8335, 0.0555], ["Ga", 0.9999, 0.3327, 0.0557], ["N", 0.0, 0.5, 0.0688], ["N", 0.1667, 0.8333, 0.0688], ["N", 0.0, 0.0, 0.0688], ["N", 0.1667, 0.3333, 0.0688], ["N", 0.3333, 0.6667, 0.0688], ["N", 0.3333, 0.1667, 0.0688], ["N", 0.5, 0.5, 0.0688], ["N", 0.6667, 0.8333, 0.0688], ["N", 0.5, 0.0, 0.0688], ["N", 0.6667, 0.3333, 0.0688], ["N", 0.8333, 0.6667, 0.0688], ["N", 0.8333, 0.1667, 0.0688], ["Ga", 0.0, 0.5, 0.1104], ["Ga", 0.1667, 0.8333, 0.1104], ["Ga", 0.0, 0.0, 0.1104], ["Ga", 0.1667, 0.3333, 0.1104], ["Ga", 0.3333, 0.6667, 0.1104], ["Ga", 0.3333, 0.1667, 0.1104], ["Ga", 0.5, 0.5, 0.1104], ["Ga", 0.6667, 0.8333, 0.1104], ["Ga", 0.5, 0.0, 0.1104], ["Ga", 0.6667, 0.3333, 0.1104], ["Ga", 0.8333, 0.6667, 0.1104], ["Ga", 0.8333, 0.1667, 0.1104], ["N", 0.1667, 0.6667, 0.124], ["N", 0.3333, 1.0, 0.124], ["N", 0.1667, 0.1667, 0.124], ["N", 0.3333, 0.5, 0.124], ["N", 0.5, 0.8333, 0.124], ["N", 0.5, 0.3333, 0.124], ["N", 0.6667, 0.6667, 0.124], ["N", 0.8333, 1.0, 0.124], ["N", 0.6667, 0.1667, 0.124], ["N", 0.8333, 0.5, 0.124], ["N", 0.0, 0.8333, 0.124], ["N", 1.0, 0.3333, 0.124], ["Ga", 0.1667, 0.6667, 0.1656], ["Ga", 0.3333, 1.0, 0.1656], ["Ga", 0.1667, 0.1667, 0.1656], ["Ga", 0.3333, 0.5, 0.1656], ["Ga", 0.5, 0.8333, 0.1656], ["Ga", 0.5, 0.3333, 0.1656], ["Ga", 0.6667, 0.6667, 0.1656], ["Ga", 0.8333, 1.0, 0.1656], ["Ga", 0.6667, 0.1667, 0.1656], ["Ga", 0.8333, 0.5, 0.1656], ["Ga", 0.0, 0.8333, 0.1656], ["Ga", 1.0, 0.3333, 0.1656], ["N", 0.0, 0.5, 0.1792], ["N", 0.1667, 0.8333, 0.1792], ["N", 0.0, 0.0, 0.1792], ["N", 0.1667, 0.3333, 0.1792], ["N", 0.3333, 0.6667, 0.1792], ["N", 0.3333, 0.1667, 0.1792], ["N", 0.5, 0.5, 0.1792], ["N", 0.6667, 0.8333, 0.1792], ["N", 0.5, 0.0, 0.1792], ["N", 0.6667, 0.3333, 0.1792], ["N", 0.8333, 0.6667, 0.1792], ["N", 0.8333, 0.1667, 0.1792], ["Ga", 0.0, 0.5, 0.2208], ["Ga", 0.1667, 0.8333, 0.2208], ["Ga", 0.0, 0.0, 0.2208], ["Ga", 0.1667, 0.3333, 0.2208], ["Ga", 0.3333, 0.6667, 0.2208], ["Ga", 0.3333, 0.1667, 0.2208], ["Ga", 0.5, 0.5, 0.2208], ["Ga", 0.6667, 0.8333, 0.2208], ["Ga", 0.5, 0.0, 0.2208], ["Ga", 0.6667, 0.3333, 0.2208], ["Ga", 0.8333, 0.6667, 0.2208], ["Ga", 0.8333, 0.1667, 0.2208], ["N", 0.1667, 0.6667, 0.2344], ["N", 0.3333, 1.0, 0.2344], ["N", 0.1667, 0.1667, 0.2344], ["N", 0.3333, 0.5, 0.2344], ["N", 0.5, 0.8333, 0.2344], ["N", 0.5, 0.3333, 0.2344], ["N", 0.6667, 0.6667, 0.2344], ["N", 0.8333, 1.0, 0.2344], ["N", 0.6667, 0.1667, 0.2344], ["N", 0.8333, 0.5, 0.2344], ["N", 0.0, 0.8333, 0.2344], ["N", 1.0, 0.3333, 0.2344], ["H", 0.3333, 1.0, 0.2561], ["H", 0.1667, 0.1667, 0.2561], ["H", 0.3333, 0.5, 0.2561], ["H", 0.5, 0.8333, 0.2561], ["H", 0.6667, 0.6667, 0.2561], ["H", 0.6667, 0.1667, 0.2561], ["H", 0.8333, 0.5, 0.2561], ["H", 0.0, 0.8333, 0.2561], ["H", 1.0, 0.3333, 0.2561], ["Al", 0.009, 0.8496, 0.9457], ["O", 0.0412, 0.235, 0.8686], ["O", 0.9582, 0.6862, 0.8572], ["O", 0.4018, 0.0657, 0.7657], ["B", 0.0241, 0.8873, 0.7851], ["Al", 0.9946, 0.7286, 0.6572], ["O", 0.8894, 0.0345, 0.9108], ["O", 0.4382, 0.6391, 0.7634], ["Al", 0.8332, 0.2625, 0.8447], ["O", 0.9712, 0.3459, 0.9129], ["Al", 0.4964, 0.3292, 0.945], ["O", 0.2379, 0.5774, 0.8097], ["Al", 0.8389, 0.5061, 0.9471], ["O", 0.2575, 0.4441, 0.9112], ["O", 0.3482, 0.4633, 0.6756], ["O", 0.0684, 0.859, 0.8125], ["O", 0.443, 0.3446, 0.8488], ["O", 0.4439, 0.704, 0.7052], ["O", 0.6268, 0.1819, 0.7255], ["O", 0.9625, 0.9606, 0.962], ["Al", 0.625, 0.1636, 0.6904], ["B", 0.1896, 0.9258, 0.8979], ["Al", 0.0666, 0.449, 0.798], ["Al", 0.1218, 0.4014, 0.8888], ["B", 0.0292, 0.5058, 0.6599], ["O", 0.4911, 0.1788, 0.675], ["O", 0.5584, 0.9485, 0.7707], ["O", 0.0607, 0.8637, 0.9102], ["O", 0.3844, 0.1631, 0.9623], ["O", 0.9431, 0.7731, 0.7689], ["O", 0.4496, 0.4506, 0.9603], ["O", 0.448, 0.9407, 0.9628], ["O", 0.7179, 0.3047, 0.8294], ["O", 0.0816, 0.0232, 0.7773], ["O", 0.9482, 0.5616, 0.6676], ["Al", 0.1747, 0.3854, 0.6932], ["O", 0.9467, 0.5354, 0.7328], ["O", 0.1856, 0.7827, 0.7698], ["Al", 0.4235, 0.4991, 0.8562], ["O", 0.3674, 0.6696, 0.9617], ["B", 0.1015, 0.3528, 0.7431], ["O", 0.3336, 0.1337, 0.8089], ["O", 0.6921, 0.8558, 0.6353], ["O", 0.7144, 0.2378, 0.9075], ["O", 0.6939, 0.7477, 0.6863], ["O", 0.0447, 0.4703, 0.6336], ["Al", 0.2035, 0.1754, 0.7944], ["O", 0.5063, 0.9896, 0.6305], ["O", 0.6841, 0.8821, 0.727], ["B", 0.2573, 0.7676, 0.6461], ["O", 0.2326, 0.3958, 0.7299], ["Al", 0.6227, 0.0735, 0.8886], ["O", 0.6249, 0.8014, 0.8813], ["O", 0.0718, 0.2318, 0.6737], ["O", 0.8653, 0.1709, 0.9614], ["O", 0.322, 0.7067, 0.6331], ["O", 0.7051, 0.2317, 0.7827], ["Al", 0.418, 0.6403, 0.8008], ["O", 0.8738, 0.3849, 0.8717], ["O", 0.8072, 0.1317, 0.6381], ["B", 0.3579, 0.4389, 0.6469], ["O", 0.2734, 0.8022, 0.6737], ["Al", 0.4895, 0.2678, 0.8757], ["O", 0.4786, 0.3017, 0.9099], ["O", 0.7635, 0.1007, 0.8631], ["O", 0.1672, 0.8782, 0.9635], ["B", 0.1196, 0.9512, 0.6964], ["O", 0.6159, 0.9752, 0.9204], ["Al", 0.3478, 0.5182, 0.9415], ["Al", 0.7839, 0.0172, 0.9381], ["Al", 0.5915, 0.1202, 0.7581], ["O", 0.0044, 0.5689, 0.7941], ["O", 0.0006, 0.3102, 0.7231], ["Al", 0.2785, 0.9128, 0.744], ["O", 0.1515, 0.2302, 0.8229], ["O", 0.0079, 0.016, 0.6362], ["O", 0.4749, 0.5393, 0.8186], ["Al", 0.5115, 0.8281, 0.9436], ["B", 0.392, 0.0708, 0.795], ["O", 0.3471, 0.3394, 0.7788], ["Al", 0.8434, 0.8622, 0.6568], ["B", 0.5068, 0.9195, 0.7979], ["O", 0.2397, 0.3294, 0.6336], ["O", 0.516, 0.503, 0.7235], ["O", 0.5835, 0.9843, 0.6811], ["O", 0.8581, 0.7253, 0.6364], ["B", 0.1109, 0.2964, 0.8418], ["O", 0.3394, 0.1648, 0.6364], ["O", 0.1626, 0.9101, 0.7196], ["O", 0.3108, 0.9674, 0.9124], ["B", 0.5126, 0.7964, 0.8684], ["Al", 0.3343, 0.9925, 0.9484], ["Al", 0.9645, 0.5678, 0.8782], ["O", 0.2303, 0.4337, 0.8534], ["O", 0.4819, 0.5166, 0.6343], ["Al", 0.4675, 0.3761, 0.8102], ["Al", 0.8915, 0.1649, 0.6725], ["Al", 0.4193, 0.8411, 0.6931], ["O", 0.6678, 0.3888, 0.961], ["O", 0.6707, 0.8792, 0.963], ["Al", 0.9929, 0.6499, 0.7603], ["O", 0.8828, 0.6753, 0.9597], ["O", 0.4468, 0.9986, 0.811], ["Al", 0.0215, 0.8607, 0.8505], ["Al", 0.5178, 0.6013, 0.6956], ["O", 0.1667, 0.3847, 0.963], ["O", 0.0894, 0.4813, 0.6838], ["O", 0.0898, 0.3617, 0.7707], ["O", 0.5962, 0.2942, 0.6329], ["B", 0.5639, 0.6753, 0.8971], ["O", 0.8306, 0.9849, 0.6841], ["B", 0.679, 0.307, 0.8024], ["O", 0.5078, 0.6792, 0.923], ["O", 0.2023, 0.9438, 0.8681], ["Al", 0.1346, 0.7412, 0.807], ["O", 0.2464, 0.7789, 0.8365], ["O", 0.9996, 0.3337, 0.827], ["O", 0.1866, 0.0809, 0.6857], ["O", 0.1461, 0.7845, 0.6335], ["O", 0.4118, 0.6685, 0.8585], ["O", 0.9368, 0.9504, 0.8547], ["O", 0.543, 0.5578, 0.8847], ["Al", 0.8989, 0.0561, 0.8748], ["Al", 0.3962, 0.4626, 0.7498], ["O", 0.1274, 0.5691, 0.8774], ["Al", 0.6387, 0.9777, 0.6459], ["O", 0.5012, 0.8139, 0.812], ["Al", 0.0009, 0.3361, 0.9487], ["Al", 0.3665, 0.9512, 0.8528], ["Al", 0.5114, 0.7999, 0.7415], ["O", 0.4961, 0.1191, 0.8678], ["B", 0.732, 0.872, 0.7018], ["Al", 0.2401, 0.6167, 0.8479], ["B", 0.8434, 0.3479, 0.9013], ["Al", 0.1628, 0.1504, 0.6546], ["O", 0.606, 0.3723, 0.7953], ["O", 0.9546, 0.4587, 0.9637], ["O", 0.9951, 0.8491, 0.6812], ["O", 0.4854, 0.9031, 0.8695], ["O", 0.816, 0.2666, 0.6853], ["O", 0.4014, 0.8755, 0.7288], ["Al", 0.9314, 0.4134, 0.7087], ["O", 0.87, 0.5013, 0.9114], ["B", 0.4778, 0.2101, 0.6482]]}, "definitions": "The barrier for holes is the channel's valence edge less the insulator's, and that for electrons is the insulator's conduction edge less the channel's. By our own rule, the glass's valence edge passes over one filled level for every 20 anions, which in oxides usually puts it 0.2 to 0.7 eV under the highest, and with nitrogen can put it further. Its conduction edge passes over up to as many empty levels that are spread over fewer than ten atoms.", "run_times": ["r²SCAN and HSE06 on the channel's crystal (4 atoms): 11 s on 16 vCPUs (Intel Xeon).", "melt, quench and vibrations of the glass with PET-MAD, 6 runs (125 atoms): 1,975 to 2,068 s each on 4 vCPUs (AMD EPYC).", "r²SCAN relaxation of the glass in the DFT code, 6 runs (125 atoms): 173 to 475 s each on 16 vCPUs (AMD EPYC, Intel Xeon).", "levels of the glass in the DFT code, once with HSE06 and twice with dielectric-dependent PBE0, 6 runs (125 atoms): 209 to 806 s each on 16 vCPUs (AMD EPYC).", "melt and quench of the insulator on the channel with PET-MAD, 10 runs (312 atoms): 1,537 to 1,995 s each on 16 vCPUs (AMD EPYC).", "r²SCAN relaxation of the stack in the DFT code, 10 runs (402 atoms): 448 to 1,365 s each on 16 vCPUs (AMD EPYC, Intel Xeon)."]}